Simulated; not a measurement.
{"formula": "Tl4TeCl2", "space_group": "I-42d", "property": "refractive index and optical absorption", "method": {"name": "r²SCAN with spin–orbit coupling, by independent particles, with the shift that would give HSE06's gap without the coupling, and without excitons, local fields or phonons", "program": "dft", "known_error": "In our tests it missed 15 measured gaps of compounds of Tl, Pb or Bi by 0.4 eV on average, mostly too low, and eight refractive indices were 4% too high."}, "notes": ["Each transition is smeared by 0.1 eV, which limits how well an onset is placed.", "In our tests on five halides of Tl or Pb, HSE06's gap with the coupling was 0.4 to 1.0 eV narrower than the measured one.", "The remaining notes are on the crystal's structure and ground state.", "Without spin–orbit coupling, the gap in r²SCAN+rVV10 of a halide of Tl or Pb is typically about 10% too narrow.", "With spin–orbit coupling a gap in r²SCAN+rVV10 is usually too narrow, so it needn't be nearer the real one than the gap without."], "caution": "Some of these results are doubtful; see the notes after them.", "structure": {"cell": {"a": 9.509, "c": 9.775}, "sites": [["Tl", "16e", 0.071, 0.1715, 0.31], ["Te", "4a", 0, 0, 0], ["Cl", "8d", 0.3438, 0.25, 0.125]], "relaxed_in": "r²SCAN+rVV10", "starting_structure": "a calculated one from the Alexandria database"}, "values": {"refractive_index_at_long_wavelengths": 2.95, "electronic_permittivity": 8.73, "refractive_index_at_589_nm": 3.73, "refractive_index_at_589_nm_by_polarisation": {"across c": 3.87, "along c": 3.45}, "birefringence_at_long_wavelengths": 0.172, "birefringence_at_589_nm": 0.418, "abbe_number": null, "onset_of_direct_absorption_at_1_per_μm_eV": 1.51, "onset_above_band_gap_eV": 0.32, "onset_of_direct_absorption_at_10_per_μm_eV": 2.12, "direct_absorption_at_589_nm_per_μm": 9.6, "efficiency_of_an_ideal_solar_cell_0.5_μm_thick_by_direct_absorption_percent": 23.6}, "ground_state": {"method": "r²SCAN+rVV10", "program": "dft", "energy_above_hull_meV_per_atom": 26, "magnetic_order": "none"}, "notes_on_the_results": {"notes": ["Every transition is moved up by 0.20 eV, which without the coupling would make the least direct gap 1.72 eV, as in HSE06. The coupling narrows r²SCAN's least direct gap by 0.29 eV, to 1.23 eV, which the shift makes 1.43 eV. It narrows r²SCAN's band gap by 0.30 eV, and the same change turns the 1.49 eV in HSE06 into 1.19 eV.", "The polarisations' onsets lie close together: their spread, from where one reaches 1 per μm to where all do, is 0.01 eV.", "Up to 8 eV, the mean ε₂, smoothed by 0.1 eV, has a peak of 11 at 2.9 eV.", "Light of 589 nm lies above the direct gap, so the index there is the real part of a complex one, which we haven't tested and which can change fast with the wavelength. The mean index rises by 0.2635 from 656 to 486 nm, for an Abbe number of 10.4, which doesn't count, since the crystal absorbs at or near those wavelengths.", "Sunlight (AM1.5G) offers 40.7 mA/cm² above the band gap of 1.19 eV, of which a film 500 nm thick on a mirror, with no reflection at its front, absorbs 29.0 by direct transitions. With only the radiative loss of a perfect absorber with that gap, a film's efficiency would be 23.6%.", "Without the coupling, by the same functional and shift, absorption would reach 1 per μm at 1.79 eV, which is 0.30 eV above its band gap of 1.49 eV; at 589 nm the absorption would be 3.4 per μm and the index 3.35; a film's efficiency would be 21.9%."]}, "run_times": {"this_property": ["r²SCAN single point, 2 runs (14 atoms): 18 s (5×5×5 k-mesh) and 34 s (3×3×3 k-mesh) on 4 vCPUs.", "r²SCAN single point with band energies, 3 runs (14 atoms, 3×3×3 k-mesh): from 25 s (bands at 18 k-points) to 40 s (bands at 37 k-points) on 4 vCPUs, summing to 98 s.", "HSE06 single point with band energies (14 atoms, 32 k-points, bands at 4 k-points): 79 s on 16 vCPUs (AMD EPYC).", "r²SCAN+SOC single point with band energies (14 atoms, 3×3×3 k-mesh, with a search for the band edges over many further k-points): 30 s on 16 vCPUs (Intel Xeon).", "r²SCAN+SOC single point with independent-particle optics (14 atoms, 32 k-points, 2,048-point k-mesh for the optics, 318 bands): 8.8 min on 16 vCPUs (AMD EPYC).", "r²SCAN single point with independent-particle optics (14 atoms, 32 k-points, 2,048-point k-mesh for the optics, 159 bands): 2.2 min on 16 vCPUs (Intel Xeon).", "r²SCAN single point with independent-particle optics (14 atoms, 45 k-points, 159 bands, k·p interpolation between the k-points): 1.7 min on 4 vCPUs (Intel Xeon).", "Together these used 3.7 vCPU-hours."]}}